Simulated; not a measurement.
{"formula": "Sm5Nb2O12", "space_group": "C2/m", "property": "refractive index and optical absorption", "method": {"name": "r²SCAN by independent particles, moved to HSE06's gap, without excitons, local fields, phonons or spin–orbit coupling", "program": "our DFT code", "known_error": "We have no test on magnets or with 4f electrons held in the core, and in our tests on 54 other crystals with direct gaps over 1.2 eV, it missed the refractive index measured below the gap by 3% on average."}, "notes": ["In a magnet one shift for all transitions is crude, and those within an ion's own shell, which colour many such crystals, are missing. The 4f electrons of Sm are held in the core, so every transition from or to them is missing, and the real crystal can absorb light below these onsets.", "The onsets share the error of HSE06's gap. We have no test on such magnets, and in our tests on 44 magnetic insulators of 3d metals HSE06 missed the measured gap by 0.7 eV on average.", "The remaining notes are on the crystal's structure and ground state.", "Sm is calculated as trivalent, with its 4f electrons held in the core, so their moment and levels are left out. Its PAW file is pslibrary's, regenerated with an added f projector that was set by agreement with VASP.", "Sm's empty 4f level may really lie below the conduction band, and narrow the gap.", "r²SCAN can choose the wrong magnetic order, or give one to a crystal that really has none."], "caution": "Some of these results are doubtful; see the notes after them.", "structure": {"cell": {"a": 12.579, "b": 5.981, "c": 7.572, "beta": 107.55}, "sites": [["Sm", "2a", 0, 0, 0], ["Sm", "4i", 0.304, 0, 0.1387], ["Sm", "4i", 0.3086, 0, 0.672], ["Nb", "4h", 0, 0.2355, 0.5], ["O", "4i", 0.0005, 0, 0.6915], ["O", "4i", 0.4992, 0, 0.6827], ["O", "8j", 0.1548, 0.2508, 0.0761], ["O", "8j", 0.1622, 0.2634, 0.5815]], "relaxed_in": "r²SCAN", "starting_structure": "a calculated one from the Open Quantum Materials Database"}, "values": {"refractive_index_at_long_wavelengths": 2.18, "electronic_permittivity": 4.75, "refractive_index_at_589_nm": 1.75, "refractive_index_at_589_nm_by_polarisation": {"along b": 1.36, "along c": 1.63, "perpendicular to the bc plane": 2.16}, "birefringence_at_long_wavelengths": 0.285, "birefringence_at_589_nm": 0.801, "abbe_number": null, "onset_of_direct_absorption_at_1_per_μm_eV": 1.81, "onset_above_band_gap_eV": 0.01, "onset_of_direct_absorption_at_10_per_μm_eV": 1.81, "direct_absorption_at_589_nm_per_μm": 0.5, "efficiency_of_an_ideal_solar_cell_0.5_μm_thick_by_direct_absorption_percent": 12.2}, "ground_state": {"method": "r²SCAN", "program": "our DFT code", "energy_above_hull_meV_per_atom": 1, "magnetic_order_without_4f_moments": "antiferromagnetic"}, "notes_on_the_results": {"notes": ["Every transition is moved up by 0.84 eV, which makes the least direct gap 1.81 eV, as in HSE06. That is also its band gap, to within 0.02 eV.", "The transition across r²SCAN's least direct gap is weak: its Kane energy 2|p|²/m is 0.32 eV, as a mean over polarisations. No transition at that point up to 3.0 eV higher has a mean Kane energy of 1 eV. But absorption is strong just above that gap, so the transition across the least direct gap doesn't describe the edge.", "Some polarisation reaches 1 per μm at 1.81 eV, and each has done so by 4.43 eV. But they don't all reach it at once until 4.67 eV.", "Up to 9 eV, the mean ε₂, smoothed by 0.1 eV, has a peak of 3.5 at 3.1 eV.", "Light of 589 nm lies above the direct gap, so the index there is the real part of a complex one, which we haven't tested and which can change fast with the wavelength. The mean index rises by 0.5113 from 656 to 486 nm, for an Abbe number of 1.5, which doesn't count, since the crystal absorbs at or near those wavelengths.", "Sunlight (AM1.5G) offers 19.7 mA/cm² above the band gap of 1.80 eV, of which a film 500 nm thick on a mirror, with no reflection at its front, absorbs 8.9. With only the radiative loss of a perfect absorber with that gap, a film's efficiency would be 12.2%.", "The remaining notes are on the crystal's structure and ground state.", "Where a spin is spread over several atoms, as here, the gap in r²SCAN was typically about half of HSE06's in our tests."]}, "run_times": {"this_property": ["Our DFT code, HSE06 single point with band energies (38 atoms, 18 k-points, bands at 10 k-points, spin-polarised): 30 min on 32 vCPUs (Intel Xeon).", "Our DFT code, r²SCAN single point with independent-particle optics (38 atoms, 192 k-points, 338 bands, k·p interpolation between the k-points, spin-polarised): 13 min on 16 vCPUs (Intel Xeon).", "Our DFT code, r²SCAN single point with independent-particle optics (38 atoms, 192 k-points, 1 k-point for the optics, 119 empty bands, spin-polarised): 3.9 min on 16 vCPUs (Intel Xeon).", "Together these used 20 vCPU-hours."]}}